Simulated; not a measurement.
{"formula": "Cs2TlTiCl6", "space_group": "P-1", "property": "electric field gradients and quadrupole couplings", "method": {"name": "r²SCAN+U+rVV10 (U = 1.4 eV on Ti)", "program": "dft", "known_error": "In our tests on 74 crystals, none a known magnet or with a U, 83 quadrupole couplings lay typically 10% from the measured ones, but small ones can be far off, and in four salts with nearly degenerate d orbitals Fe's Mössbauer splittings were mostly 1.6 to 3 times too large."}, "notes": ["The gradients are for atoms at rest. Vzz is the tensor's principal value of largest size. A coupling is the size of eQVzz/h, for the isotope's tabulated quadrupole moment Q (Stone, IAEA, INDC(NDS)-0833, 2021). A site's number counts its element's sites in the structure's order.", "Spin–orbit coupling is left out, which can move the gradients at and beside Tl. In our tests it moved some heavy elements' by next to nothing, and Bi's in Bi₂Se₃ by over half.", "We haven't compared a gradient at Tl with measurement, so the known error doesn't cover it.", "The gradients are those of the magnetic state, whose order, uneven filling of the orbitals or slight distortion can give a site a gradient or an asymmetry that the structure's symmetry forbids. Where it makes a site's atoms differ, the largest is given. An NQR line leaves out the hyperfine field of that order, which would split it.", "The remaining notes are on the crystal's structure and ground state.", "In our tests on five chlorides and bromides, the gap in r²SCAN with a U was up to 1.5 eV too narrow.", "r²SCAN+U+rVV10 can choose the wrong magnetic order, or give one to a crystal that really has none.", "A U can give moments to a compound with one d electron that really has none, as it does the metal SrVO₃, and VO₂, whose ions really pair.", "With a U, an order of the d orbitals can distort a crystal far more than it really does."], "caution": "The crystal's structure or ground state is in some doubt; see the notes after the results.", "values": {"sites": {"Cs": {"Vzz_1e21_V_per_m2": 1.76, "asymmetry": 0.24, "isotope": "133Cs", "quadrupole_coupling_size_MHz": 0.146, "highest_NQR_line_MHz": 0.031}, "Tl": {"Vzz_1e21_V_per_m2": 2.91, "asymmetry": 0.48}, "Ti": {"Vzz_1e21_V_per_m2": 8.74, "asymmetry": 0.11, "isotope": "49Ti", "quadrupole_coupling_size_MHz": 52.2, "highest_NQR_line_MHz": 11.2}, "Cl1": {"Vzz_1e21_V_per_m2": 7.84, "asymmetry": 0.17, "Vzz_axis": "towards a neighbouring Ti", "isotope": "35Cl", "quadrupole_coupling_size_MHz": 15.5, "highest_NQR_line_MHz": 7.78}, "Cl2": {"Vzz_1e21_V_per_m2": 7.86, "asymmetry": 0.19, "Vzz_axis": "towards a neighbouring Ti", "isotope": "35Cl", "quadrupole_coupling_size_MHz": 15.5, "highest_NQR_line_MHz": 7.81}, "Cl3": {"Vzz_1e21_V_per_m2": 7.85, "asymmetry": 0.12, "Vzz_axis": "towards a neighbouring Ti", "isotope": "35Cl", "quadrupole_coupling_size_MHz": 15.5, "highest_NQR_line_MHz": 7.77}}}, "structure": {"cell": {"a": 7.442, "b": 7.52, "c": 7.632, "alpha": 62.62, "beta": 62.09, "gamma": 61.87}, "sites": [["Cs", "2i", 0.2478, 0.2546, 0.2482], ["Tl", "1a", 0, 0, 0], ["Ti", "1h", 0.5, 0.5, 0.5], ["Cl", "2i", 0.2356, 0.7292, 0.3187], ["Cl", "2i", 0.2785, 0.6708, 0.7748], ["Cl", "2i", 0.3177, 0.2376, 0.6957]], "relaxed_in": "r²SCAN+U+rVV10 (U = 1.4 eV on Ti)", "starting_structure": "a calculated one from the Alexandria database"}, "ground_state": {"method": "r²SCAN+U+rVV10", "program": "dft", "energy_above_hull_meV_per_atom": 13, "magnetic_order": "ferromagnetic", "kind_of_order_is_decided_in_this_method": false}, "notes_on_the_results": {"notes": ["By Löwdin's projections, Cl1's p orbital along the axis of Vzz holds 1.73 electrons, and the two across it 1.87 each on average; Cl2's p orbital along the axis of Vzz holds 1.74 electrons, and the two across it 1.87 each on average; Cl3's p orbital along the axis of Vzz holds 1.73 electrons, and the two across it 1.87 each on average. These counts move charge from anions to cations, so they compare only between sites with like neighbours, and to about 0.03 electron. In our tests an imbalance of under 0.2 electron followed the gradient poorly.", "The remaining notes are on the crystal's structure and ground state.", "The crystal's relaxation began in space group Fm-3m with 10 atoms in the primitive cell, and didn't keep that symmetry.", "The magnetic order is undecided, since the lowest states are too close to rank with confidence. The spins lie 7.4 Å or more apart and hardly couple, so they would be paramagnetic at all but the lowest temperatures.", "The gap depends on the order: in r²SCAN+U+rVV10 and on the same k-points, another state, with opposed spins and no net moment, has a gap that is 0.09 eV wider.", "The electrons with a U may settle in several states, and this is the lowest that a search found in this cell."]}, "run_times": {"this_property": ["r²SCAN+U+rVV10 single point with electric field gradients (10 atoms, 144 k-points, spin-polarised): 43 s on 16 vCPUs (Intel Xeon).", "r²SCAN+U+rVV10 single point (10 atoms, 144 k-points, spin-polarised): 54 s on 16 vCPUs (Intel Xeon).", "Together these used 26 vCPU-minutes."]}}